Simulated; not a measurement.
{"formula": "Cs2KCu3P2", "space_group": "R-3m", "property": "band gap", "method": {"name": "HSE06, without phonons or spin–orbit coupling, but for the values that name the coupling", "program": "dft", "known_error": "In our tests on 80 compounds of Cu or Ag, HSE06 missed the measured gap by 0.35 eV on average, and was usually too narrow."}, "notes": ["Coordinates of k are in the reciprocal axes of the conventional cell."], "values": {"band_gap_eV": 2.11, "gap_type": "direct", "valence_top_at": "zone-boundary point k = (0, 0.5, 1)", "conduction_bottom_at": "zone-boundary point k = (0, 0.5, 1)", "least_direct_gap_eV": 2.11, "band_gap_with_spin_orbit_eV": 2.11}, "structure": {"cell": {"a": 6.097, "c": 20.163}, "sites": [["Cs", "6c", 0, 0, 0.4074], ["K", "3a", 0, 0, 0], ["Cu", "9d", 0.5, 0, 0.5], ["P", "6c", 0, 0, 0.2339]], "relaxed_in": "r²SCAN+rVV10", "starting_structure": "a calculated one from the Open Quantum Materials Database"}, "ground_state": {"method": "r²SCAN+rVV10", "program": "dft", "energy_above_hull_meV_per_atom": 69, "band_gap_eV": 1.49, "magnetic_order": "none"}, "notes_on_the_results": {"notes": ["The conduction bands are as low at the zone-boundary point k = (0, 0, 1.5), to within 0.01 eV.", "Spin–orbit coupling doesn't change the gap in r²SCAN on this structure, and so is taken not to change HSE06's."]}, "run_times": {"this_property": ["HSE06 single point with band energies (8 atoms, 108 k-points, bands at 4 k-points): 31 s on 16 vCPUs (Intel Xeon).", "r²SCAN single point, 2 runs (8 atoms): 6 s (50 k-points) and 11 s (196 k-points) on 4 vCPUs (Intel Xeon).", "r²SCAN single point with band energies, 2 runs (8 atoms, 50 k-points): 9 s (bands at 23 k-points) and 16 s (bands at 49 k-points) on 4 vCPUs (Intel Xeon).", "r²SCAN+SOC single point with band energies (8 atoms, 50 k-points, with a search for the band edges over many further k-points): 8 s on 16 vCPUs (Intel Xeon).", "Together these used 13 vCPU-minutes.", "Of these, the runs added for a study of the band edges with spin–orbit coupling (methods run: r²SCAN, r²SCAN+SOC) used 4.9 vCPU-minutes.", "A calculation may also rest on runs that weren't added for it."]}}